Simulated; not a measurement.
{"formula": "C6H17AsN2O5", "space_group": "P-1", "property": "refractive index and optical absorption", "method": {"name": "r²SCAN+rVV10 by independent particles, moved to HSE06's gap, without excitons, local fields, phonons or spin–orbit coupling", "program": "dft", "known_error": "In our tests on three crystals of molecules or rare-gas atoms the refractive index was 6 to 9% too high, partly because their relaxed cells are denser than the measured ones."}, "notes": ["The onsets rest on HSE06's gap, which is too narrow in such crystals, and leave out excitons, which lower a real edge and so take back much of that error, or reverse it. In our two tests, that gap lay 0.3 and 0.4 eV above the measured edge of absorption.", "The remaining notes are on the crystal's structure and ground state.", "In a crystal of molecules, the gap in r²SCAN+rVV10 was typically 35 to 45% narrower than by G₀W₀ in our tests."], "values": {"refractive_index_at_long_wavelengths": 1.6, "electronic_permittivity": 2.56, "refractive_index_at_589_nm": 1.61, "refractive_index_at_589_nm_by_polarisation": {"at 40° from b": 1.6, "at 20° from a": 1.6, "at 20° from c": 1.64}, "birefringence_at_long_wavelengths": 0.039, "birefringence_at_589_nm": 0.04, "abbe_number": 66, "onset_of_direct_absorption_at_1_per_μm_eV": 6.0, "onset_above_band_gap_eV": 0.41, "onset_of_direct_absorption_at_10_per_μm_eV": 7.26, "direct_absorption_at_589_nm_per_μm": 0, "efficiency_of_an_ideal_solar_cell_0.5_μm_thick_by_direct_absorption_percent": 0.0}, "structure": {"cell": {"a": 6.801, "b": 8.844, "c": 9.202, "alpha": 91.27, "beta": 103.34, "gamma": 111.56}, "sites": [["C", "2i", 0.0234, 0.1035, 0.1607], ["C", "2i", 0.0265, 0.6415, 0.8498], ["C", "2i", 0.0653, 0.3928, 0.3224], ["C", "2i", 0.0842, 0.1229, 0.3339], ["C", "2i", 0.2573, 0.8436, 0.6634], ["C", "2i", 0.3235, 0.8897, 0.8353], ["H", "2i", 0.0061, 0.4757, 0.3711], ["H", "2i", 0.0159, 0.0061, 0.3769], ["H", "2i", 0.0371, 0.2584, 0.5054], ["H", "2i", 0.0543, 0.0258, 0.8827], ["H", "2i", 0.105, 0.4102, 0.0946], ["H", "2i", 0.1488, 0.5885, 0.8872], ["H", "2i", 0.1164, 0.7846, 0.2407], ["H", "2i", 0.1677, 0.1598, 0.1184], ["H", "2i", 0.2099, 0.8344, 0.0971], ["H", "2i", 0.2435, 0.4415, 0.356], ["H", "2i", 0.2599, 0.1778, 0.3842], ["H", "2i", 0.3101, 0.9504, 0.6035], ["H", "2i", 0.3184, 0.7536, 0.6303], ["H", "2i", 0.3866, 0.0219, 0.8636], ["H", "2i", 0.4484, 0.845, 0.8893], ["H", "2i", 0.4178, 0.7646, 0.2787], ["H", "2i", 0.4664, 0.3874, 0.1027], ["As", "2i", 0.3505, 0.3528, 0.7768], ["O", "2i", 0.0919, 0.3019, 0.6785], ["O", "2i", 0.2523, 0.8386, 0.2089], ["O", "2i", 0.3844, 0.29, 0.9455], ["O", "2i", 0.4661, 0.2742, 0.6616], ["O", "2i", 0.4825, 0.5632, 0.7877], ["N", "2i", 0.0132, 0.7662, 0.6144], ["N", "2i", 0.1323, 0.8188, 0.8974]], "relaxed_in": "r²SCAN+rVV10", "starting_structure": "a measured one from the Crystallography Open Database"}, "ground_state": {"method": "r²SCAN+rVV10", "program": "dft", "energy_above_hull_meV_per_atom": 143, "magnetic_order": "none"}, "notes_on_the_results": {"notes": ["Every transition is moved up by 1.14 eV, which makes the least direct gap 5.62 eV, as in HSE06. The band gap in HSE06 is 5.59 eV, and without phonons nothing is absorbed between the two.", "The transition across r²SCAN+rVV10's least direct gap, at Γ, is weak: its Kane energy 2|p|²/m is 0.05 eV, as a mean over polarisations. The first transition at that point whose mean Kane energy is 1 eV or more lies 1.65 eV higher.", "Direct absorption that is under 1 per μm, but can still matter in a thick piece, begins at the least direct gap of 5.62 eV.", "Some polarisation reaches 1 per μm at 5.84 eV, and each has done so by 6.57 eV. But they don't all reach it at once until 6.73 eV.", "Up to 13 eV, the mean ε₂, smoothed by 0.1 eV, has a peak of 1.4 at 8.5 eV."]}, "run_times": {"this_property": ["HSE06 single point with band energies (62 atoms, 12 k-points, bands at 6 k-points): 27 s on 16 vCPUs (Intel Xeon).", "r²SCAN+rVV10 single point with independent-particle optics (62 atoms, 48 k-points, 229 bands, k·p interpolation between the k-points): 1.8 min on 16 vCPUs (Intel Xeon).", "r²SCAN+rVV10 single point with independent-particle optics (62 atoms, 48 k-points, 1 k-point for the optics, 88 empty bands): 45 s on 16 vCPUs (Intel Xeon).", "Together these used 47 vCPU-minutes."]}}